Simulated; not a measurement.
{"formula": "Sr6Ag5Zn", "space_group": "Cmmm", "property": "plasma frequency and Fermi velocity", "method": {"name": "r²SCAN", "program": "The DFT code and BoltzTraP2 26.3.1", "known_error": "In our tests on 28 metals, its plasma frequencies missed the measured ones by 13% in the median and were mostly too high, most of all in the magnets Fe and FeSn, at 1.7 and 2.6 times the measured."}, "notes": ["BoltzTraP2 interpolated the bands from 13617 irreducible k-points. The sums over the Fermi surface are at 300 K, without spin–orbit coupling. The plasma frequency is Drude's, unscreened. All electrons are taken to have one mean free path λ, which isn't calculated. Correlations that make electrons heavier are left out."], "values": {"plasma_frequency_eV": 4.71, "rms_fermi_velocity_1e5_m_per_s": 5.56, "resistivity_times_mean_free_path_1e-16_ohm_m2": 13.3, "lowest_plasma_frequency_eV": 4.63, "highest_plasma_frequency_eV": 4.79, "resistivity_times_mean_free_path_along_best_axis_1e-16_ohm_m2": 12.9, "resistivity_times_mean_free_path_along_worst_axis_1e-16_ohm_m2": 13.8}, "structure": {"cell": {"a": 5.523, "b": 16.572, "c": 7.748}, "sites": [["Sr", "4k", 0, 0, 0.2513], ["Sr", "8n", 0, 0.334, 0.2517], ["Ag", "2b", 0.5, 0, 0], ["Ag", "4i", 0, 0.1679, 0], ["Ag", "4j", 0, 0.1655, 0.5], ["Zn", "2c", 0.5, 0, 0.5]], "relaxed_in": "r²SCAN", "starting_structure": "a calculated one from the Alexandria database"}, "ground_state": {"method": "r²SCAN", "program": "dft", "energy_above_hull_meV_per_atom": 60, "magnetic_order": "none"}, "notes_on_the_results": {"notes": ["The plasma frequency is 4.79 eV along c, 4.71 along a and 4.63 along b, with a root mean square of 4.71. On their own k-mesh, these sums have 0.81 states per eV and atom at the Fermi level.", "The resistivity times λ is 12.9 × 10⁻¹⁶ Ω m² along c, 13.1 along a and 13.8 along b, with a harmonic mean of 13.3."]}, "run_times": {"this_property": ["r²SCAN single point with band energies, 30 runs (12 atoms, 144 k-points): from 12 s (bands at 45 k-points) to 61 s (bands at 1,047 k-points) on 16 vCPUs, summing to 18 min.", "BoltzTraP2, band interpolation and Boltzmann transport, 5 runs (12 atoms, 7 bands): from 5 s (45 irreducible k-points) to 20 s (1,785 irreducible k-points) on 4 vCPUs (AMD EPYC), summing to 42 s.", "BoltzTraP2, band interpolation and Boltzmann transport, 2 runs (12 atoms, 7 bands): 72 s (4,836 irreducible k-points) and 12 min (13,617 irreducible k-points) on 32 vCPUs (Intel Xeon).", "Together these used 12 vCPU-hours."]}}